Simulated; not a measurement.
{"formula": "La2Ru2Ga", "space_group": "Cmce", "property": "electric field gradients and quadrupole couplings", "method": {"name": "r²SCAN", "program": "dft", "known_error": "In our tests on 74 crystals, 83 quadrupole couplings of various elements lay typically 10% from the measured ones, and within 25% four times in five, though small ones can be far off."}, "notes": ["The gradients are for atoms at rest. Vzz is the tensor's principal value of largest size. A coupling is the size of eQVzz/h, for the isotope's tabulated quadrupole moment Q (Stone, IAEA, INDC(NDS)-0833, 2021)."], "caution": "Some of these results are doubtful; see the notes after them.", "structure": {"cell": {"a": 6.011, "b": 10.55, "c": 6.929}, "sites": [["La", "8f", 0, 0.1577, 0.4238], ["Ru", "8e", 0.25, 0.398, 0.25], ["Ga", "4a", 0, 0, 0]], "relaxed_in": "r²SCAN", "starting_structure": "a calculated one, made by putting other elements into a structure from the Materials Project or the Crystallography Open Database and relaxing it with the learned potential PET-OMat"}, "values": {"sites": {"La": {"Vzz_1e21_V_per_m2": -10.9, "asymmetry": 0.24, "isotope": "139La", "quadrupole_coupling_size_MHz": 54.1, "highest_NQR_line_MHz": 11.5}, "Ru": {"Vzz_1e21_V_per_m2": -15.2, "asymmetry": 0.43, "isotope": "101Ru", "quadrupole_coupling_size_MHz": 169, "highest_NQR_line_MHz": 49.1}, "Ga": {"Vzz_1e21_V_per_m2": -12.3, "asymmetry": 0.99, "isotope": "69Ga", "quadrupole_coupling_size_MHz": 50.8, "highest_NQR_line_MHz": 29.3}}}, "ground_state": {"method": "r²SCAN", "program": "dft", "energy_above_hull_meV_per_atom": 14, "magnetic_order": "none"}, "notes_on_the_results": {"notes": ["By Löwdin's projections, Ga's p orbital along the axis of Vzz holds 0.89 electrons, and the two across it 0.67 each on average. These counts move charge from anions to cations, so they compare only between sites with like neighbours, and to about 0.03 electron. In our tests such counts followed large changes of a gradient, but not always those of about 10%.", "At La and Ru, a coarser mesh of k-points may change the gradient by up to a quarter, or by 0.04 × 10²¹ V/m² where it is small.", "Where the asymmetry is near 1, Vzz's sign and axis say little."]}, "run_times": {"this_property": ["r²SCAN single point with electric field gradients, 2 runs (10 atoms): 15 s (864 k-points) and 25 s (1,944 k-points) on 16 vCPUs (AMD EPYC).", "r²SCAN single point (10 atoms, 384 k-points): 47 s on 4 vCPUs (AMD EPYC).", "Together these used 14 vCPU-minutes."]}}